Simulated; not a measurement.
{"formula": "CeCoIn5", "space_group": "P4/mmm", "property": "the elastic constants, and the bulk, shear and Young's moduli", "method": {"name": "small strains, starting from the crystal as relaxed in vdW-DF2", "program": "VASP 6.6.1", "run_in": "vdW-DF2", "as_run": ["VASP strained the relaxed crystal, in vdW-DF2."], "in_general": "The cell is strained slightly along each independent direction, its atoms are relaxed, and the elastic constants are read from the stresses, in the ground state's own method and magnetic order. The moduli are Hill's means for a dense polycrystal at 0 K. They say how a perfect crystal gives at first, and nothing of when it yields or breaks. Our DFT code, VASP or ABINIT gives the forces and stresses, and our own scripts fit the constants to them. Outside our DFT code they also relax the atoms, and they correct VASP's stress for its cutoff."}, "notes": ["VASP strained the relaxed crystal, in vdW-DF2."], "structure": {"cell": {"a": 4.809, "c": 7.833}, "sites": [["Ce", "1a", 0, 0, 0], ["Co", "1b", 0, 0, 0.5], ["In", "1c", 0.5, 0.5, 0], ["In", "4i", 0, 0.5, 0.3088]], "relaxed_in": "vdW-DF2", "starting_structure": "a measured one from the Crystallography Open Database"}, "values": {"bulk_modulus_in_GPa": 47, "shear_modulus_in_GPa": 25, "Young's_modulus_in_GPa": 64}, "notes_on_the_results": {"notes": ["Elastic constants in GPa (atoms relaxed under strains of about 2%, x along a and y in the plane of a and b): C₁₁ = 81.2, C₁₂ = 29.1, C₁₃ = 31.2, C₃₃ = 81.6, C₄₄ = 21.5, C₆₆ = 32.1.", "A polycrystal, by Hill's mean: bulk modulus 47.4 GPa, shear modulus 24.9 GPa, Young's modulus 63.6 GPa, Poisson's ratio 0.28."]}, "run_times": {"this_calculation": ["The learned potential PET-OMat, finite-difference Hessian to precondition DFT's relaxation, 4 runs (7 atoms): 15 to 16 s each on 4 vCPUs (AMD EPYC), summing to 61 s.", "VASP, vdW-DF2 relaxation in a fixed cell for the elastic constants, 4 runs (7 atoms, 1,764 k-points): from 44 min (3 steps) to 5.8 h (2 steps) on 16 vCPUs (AMD EPYC), summing to 9.3 h.", "Together these used 148 vCPU-hours."]}}